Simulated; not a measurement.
{"formula": "ScGaAl6", "space_group": "Cmmm", "property": "Bader charges", "method": {"name": "r²SCAN, with Bader's analysis of the density", "program": "our DFT code", "known_error": "In our tests on over 100 crystals, our DFT code's and VASP's mean charges of an element differed by 0.01 e in the median, and by about 0.3 e at most, in perchlorates, where our DFT code's match a calculation with all the electrons."}, "notes": ["Sites are numbered by element in the order of the structure's list, and are given only where an element's atoms differ by 0.05 e or more.", "A Bader charge is not an oxidation state: in a salt it's usually smaller, and in an alloy it also counts how the atoms share the space.", "Our own script averages the atoms' charges, and gives any maximum of the density on a bond between two like atoms of a non-metal or metalloid to those atoms.", "Electrons between the atoms, as in an electride, count as an atom's unless the density has a maximum there."], "structure": {"cell": {"a": 6.029, "b": 9.495, "c": 4.737}, "sites": [["Sc", "2a", 0, 0, 0], ["Ga", "2b", 0.5, 0, 0], ["Al", "4e", 0.25, 0.25, 0], ["Al", "4h", 0.287, 0, 0.5], ["Al", "4j", 0, 0.2232, 0.5]], "relaxed_in": "r²SCAN", "starting_structure": "a calculated one from the Alexandria database"}, "values": {"mean_charges_e": {"Sc": 1.29, "Ga": -1.05, "Al": -0.04}, "charges_of_unlike_sites_e": {"Al1": 0.02, "Al2": 0.02, "Al3": -0.15}, "mean_basin_volumes_Å3": {"Sc": 11.6, "Ga": 21.3, "Al": 17.1}}, "ground_state": {"method": "r²SCAN", "program": "our DFT code", "energy_above_hull_meV_per_atom": 115, "magnetic_order": "none"}, "run_times": {"this_property": ["Our DFT code, r²SCAN single point with Bader charges (8 atoms, 672 k-points): 38 s on 4 vCPUs (Intel Xeon)."]}}